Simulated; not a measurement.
{"reaction": "[Al(H₂O)₆]³⁺ + C₆H₄O₂²⁻ ⇌ [Al(C₆H₄O₂)(H₂O)₄]⁺ + 2 H₂O", "what": "Binding of C₆H₄O₂²⁻, to give Al(III) with 1 × catecholate, at a net charge of +1", "ligand": {"name": "catecholate", "as_a_neutral_molecule": "C₆H₆O₂", "SMILES_without_its_movable_protons,_and_with_its_donors_numbered": "[O-:1]c1ccccc1[O-:2]"}, "about": "An equilibrium in water at 25 °C and infinite dilution, of the sort that decides what wet etches, cleans and polishes dissolve and keep in solution. A complex here has one central atom, and is given in its lowest form found, with whatever number of bound waters that has. Ions and ligands are crossed to fill series, so many of these species would really precipitate, polymerise or react further, or form too slowly to be seen, and none of that is considered.", "series": ["Binding of C₆H₄O₂²⁻, to give M(III) with 1 × catecholate, at a net charge of +1", "Binding of L, with a charge of −2, to give Al(III) with 1 × L, at a net charge of +1", "Binding of C₆H₄O₂²⁻, to give Al(III) with n × catecholate, at a net charge of +3 − 2n"], "method": {"solvent": "There are two models of the water, both inside a continuum. The fuller one gives each solute 12 explicit outer waters, beyond any that are bound to its centre. The other has no outer waters. The continuum has no hydrogen bonds, and hydrates small or highly charged ions too weakly, so without outer waters a reaction that neutralises charge is often too favourable by many powers of ten.", "structures": "The learned potential OrbMol-v2, with a cheap continuum and corrections from DFT, searched the number of bound waters, the donors, the protons' places, the shape and the conformation. The lowest forms were then relaxed in B3LYP-D4 by PySCF, in C-PCM water with SMD's radii, with def2-SVP on H to F, def2-TZVP on heavier atoms (less the main groups' f functions), and diffuse functions on N, chalcogens and halogens. They were ranked by their free energy in ωB97M-V, the main method, less 8 kJ/mol for each bound water, which is our estimate of its gain from outer waters. The lowest was given outer waters, as were any close second and any likely form with one or two more bound waters, which may last only among outer ones. The lowest of those was then taken, by that method and the potential's vibrations, or by DFT's own where those were in doubt. It's used in every method. The model with no outer waters uses the form from which that cluster was begun, which needn't be its own lowest. Except under its clusters, a species is described below as it is with no outer waters.", "outer_waters": "The learned potential searched about 250 arrangements of the outer waters on that form, and B3LYP-D4 relaxed the whole of the likeliest cluster in which the solute keeps its protons and ligands. Its vibrations are from one-sided differences of DFT's forces, less the potential's estimate of their anharmonic error. A solute X has the chemical potential of X(H₂O)₁₂, less that of (H₂O)₁₂ at a twelfth of the liquid's concentration. One minimum so stands for the liquid's many arrangements. Bound waters may come off as it relaxes, which leaves more than 12 outer ones, and those further ones are subtracted at water's own chemical potential. The solute's conformation isn't searched again among the waters, so it may keep an inner hydrogen bond that they would really open. A free ligand, or an ion with only water's ligands, usually has the mean of two or three independent searches. Any CCSD(T) value with outer waters is ωB97M-V's, plus what CCSD(T) changes in the reaction without them, in which each proton is for this counted as H₃O⁺ less H₂O. There is none if a species has another form among the waters.", "free_energies": "All methods share the terms for nuclear motion: a rigid rotor with B3LYP-D4's unscaled harmonic vibrations, from differences of its forces, with Grimme's free-rotor entropy for modes under about 100 cm⁻¹. Small imaginary wavenumbers, which waters' nearly free turns often give, count as real. The terms include the spin's multiplicity and the symmetry number, which for a complex and its clusters is that of its donors on the nearest ideal polyhedron, halved if it's chiral and its ligand isn't. A linear complex has the whole molecule's, if that is larger. Other forms, conformers and orbital degeneracy aren't counted. Solutes are at 1 mol/L, and water is the pure liquid.", "energies": "Final energies are single points by PySCF, in the def2-TZVPD basis with density fitting, in SMD's continuum of water at 25 °C, with SMD18's radii for Br and I and at least 2 Å for each metal. Elements past Kr have def2's scalar-relativistic core potentials, and there is no other relativity, no spin–orbit coupling and no counterpoise correction. The second continuum is C-PCM, with 1.2 times the van der Waals radii (1.32 Å for H, and at least 2.4 Å for metals) and no surface tensions. The values in a vacuum are on the same structures. There most ions with two or more negative charges don't bind their last electrons, which only the basis holds in. CCSD(T) is a composite estimate of its basis limit in a vacuum, with ωB97M-V's solvation energy added: Hartree–Fock in quadruple zeta, MP2's correlation extrapolated from triple and quadruple zeta (both by PySCF), and Psi4's DLPNO-CCSD(T) less its local MP2 in triple zeta, with its normal cut-offs, but for a tight one on pairs and looser ones on triples. The bases are jun-cc-pV(n+d)Z for H, B to F and Al to Cl, cc-pwCVnZ for the d block, and aug-cc-pwCVnZ less its highest diffuse shell for the heavier p block, with core potentials from Cu on. The d block's outer cores and the heavier p block's d shells are correlated, and other cores are frozen. On 14 small reactions of ours, the local approximation was 0.014 eV (0.6% of their mean size) from canonical CCSD(T) on average, and at most 0.04 eV (3%), and bound every complex a little too weakly.", "water": "With outer waters, a water molecule's chemical potential is the step from (H₂O)₁₂ to (H₂O)₁₃, by the means of about 16 searches of each. Without them, it's that of one molecule in the continuum, at 55.34 mol/L.", "properties": "Charges, spins and Wiberg's bond orders are of ωB97M-V's orbitals in SMD, in intrinsic atomic orbitals that are built on the free atoms' Hartree–Fock orbitals. The frontier levels are that calculation's too, where the lowest empty one is often a diffuse state, and the dipole is about the centre of mass.", "tests": "Of 464 species that were searched again with twice the starts, 13 came out over 14 kJ/mol lower with outer waters, which is 2.5 powers of ten in a constant, and 13 as much higher. The largest fall was 25 kJ/mol. Of 925 searches of outer waters on ions that had several, 1 ended over 25 kJ/mol above their middle one, or the lower of two. Such a stray is left out, but wouldn't be noticed in a complex with a ligand, which nearly always has only one. In 189 reactions with no outer waters, ωB97M-V/def2-QZVPPD was 2.9 kJ/mol from the main method on average (4.2% of their free energies' mean size). In 189 reactions with no outer waters, ωB97M-V by Psi4 was 0.9 kJ/mol from the main method on average (1.3% of their free energies' mean size).", "runs": "The runs below include those on rival forms, whose warnings needn't apply to the forms that are used."}, "results": [{"model": "with 12 outer waters", "equation": "[Al(H₂O)₆]³⁺ + C₆H₄O₂²⁻ ⇌ [Al(C₆H₄O₂)(H₂O)₄]⁺ + 2 H₂O", "known_error": "Against 553 binding constants that were measured, or follow from measured constants, ωB97M-V's values with 12 outer waters were 2.5 powers of ten off on average (50% of their mean size), with a mean error of +1.8. The other methods' average misses were: PBE0-D3(BJ) 3.3, r²SCAN-D4 2.9, CCSD(T) 2.5 (on 131). Between like-charged cases that differ only in the ion or the ligand, the 2741 changes were off by 67% of their measured mean size, and 92% of the 1754 of a power of ten or more had the right sign. Within one oxidation state, the 2708 changes were off by 67% of their measured mean size, and 92% of the 1736 of a power of ten or more had the right sign. The check of ωB97M-V, whose marks were 2 powers of ten, 50% and 85%, was missed. For the 172 with a ligand that we class, like this one, as binding by two donors, the mean error was +2.3, with a standard deviation of 1.8. For the 22 with this case's charges, the mean error was +1.6, with a standard deviation of 1.7. For the 10 with this ion, the mean error was +3.8, with a standard deviation of 4.7. For the 9 with this ligand, the mean error was +2.7, with a standard deviation of 2.2.", "scatter": "Independent searches of one solute's outer waters scatter by about 6 kJ/mol, which here is a standard deviation of about 1.3 in the value.", "log₁₀ K of binding": {"ωB97M-V": 20.5, "PBE0-D3(BJ)": 19.6, "r²SCAN-D4": 17.8, "CCSD(T)": 20.1}, "agreement": "The 4 methods agree in sign, and span 2.7, or 13% of ωB97M-V's value. They share the structures and the model of the water, whose errors aren't in that spread."}, {"model": "with no outer waters", "equation": "[Al(H₂O)₆]³⁺ + C₆H₄O₂²⁻ ⇌ [Al(C₆H₄O₂)(H₂O)₄]⁺ + 2 H₂O", "known_error": "Against 553 binding constants that were measured, or follow from measured constants, ωB97M-V's values with no outer waters were 9.3 powers of ten off on average (185% of their mean size), with a mean error of +9.3. The other methods' average misses were: PBE0-D3(BJ) 10.0, r²SCAN-D4 10.1, LC-ωPBE-D3(BJ) 10.4, CCSD(T) 9.1 (on 188). Between like-charged cases that differ only in the ion or the ligand, the 2741 changes were off by 121% of their measured mean size, and 93% of the 1754 of a power of ten or more had the right sign. Within one oxidation state, the 2708 changes were off by 120% of their measured mean size, and 93% of the 1736 of a power of ten or more had the right sign. The check of ωB97M-V, whose marks were 2 powers of ten, 50% and 85%, was missed. For the 172 with a ligand that we class, like this one, as binding by two donors, the mean error was +9.8, with a standard deviation of 4.6. For the 22 with this case's charges, the mean error was +14.4, with a standard deviation of 6.3. For the 10 with this ion, the mean error was +20.4, with a standard deviation of 11.9. For the 9 with this ligand, the mean error was +15.7, with a standard deviation of 6.3.", "log₁₀ K of binding": {"ωB97M-V": 41.8, "PBE0-D3(BJ)": 41.0, "r²SCAN-D4": 40.0, "LC-ωPBE-D3(BJ)": 42.4, "CCSD(T)": 41.4}, "agreement": "The 5 methods agree in sign, and span 2.4, or 6% of ωB97M-V's value. They share the structures and the model of the water, whose errors aren't in that spread.", "in_another_continuum": {"ωB97M-V in C-PCM": 57.5}}], "free_energy's_parts_kJ_per_mol": {"ωB97M-V energy in a vacuum": -2631.7, "ωB97M-V SMD solvation": 2406.7, "B3LYP-D4 nuclear motion, with spin and symmetry": -13.7, "total with no outer waters": -238.7, "ωB97M-V change to the model with outer waters": 121.8, "total with 12 outer waters": -116.9}, "species": [{"species": "[Al(H₂O)₆]³⁺", "spin": "singlet", "coordination_number": 6, "shape": "octahedral", "bonds_to_the_centre": [{"donor": "H₂O", "B3LYP-D4_lengths_Å": [1.901, 1.901, 1.902, 1.902, 1.902, 1.903], "ωB97M-V_bond_orders": [0.38, 0.38, 0.38, 0.38, 0.37, 0.38]}], "ωB97M-V_charges_e": {"Al": 1.6, "H₂O, on average": 0.23}, "most_positive_proton": {"on": "O", "ωB97M-V_charge_e": 0.462, "B3LYP-D4_bond_length_Å": 0.973}, "ωB97M-V_levels_eV": {"highest filled": -13.354, "lowest empty": 0.156}, "ωB97M-V_dipole_D": 2.11, "ωB97M-V_SMD_solvation_energy_kJ_per_mol": -1971.8, "CCSD_T1_diagnostic": 0.008, "B3LYP-D4_zero_point_energy_kJ_per_mol": 400.5, "B3LYP-D4_symmetric_stretch_of_the_bonds_to_the_centre_cm⁻¹": 475, "symmetry_number": 24, "searched": {"relaxations by the learned potential": 264, "constitutions ranked by DFT": 7, "forms that DFT began to relax": 2}, "its_clusters_with_outer_waters": [{"hydrogen_bonds_given_to_the_outer_waters": 12, "hydrogen_bonds_taken_from_them": 1, "ωB97M-V_charge_on_them_e": 1.05, "B3LYP-D4_bonds_to_the_centre_Å": {"H₂O": [1.897, 1.899, 1.904, 1.906, 1.91, 1.936]}, "ωB97M-V_chemical_potential_less_that_with_no_outer_waters_kJ_per_mol": -100.9}, {"hydrogen_bonds_given_to_the_outer_waters": 12, "hydrogen_bonds_taken_from_them": 1, "ωB97M-V_charge_on_them_e": 1.06, "B3LYP-D4_bonds_to_the_centre_Å": {"H₂O": [1.897, 1.903, 1.908, 1.912, 1.913, 1.917]}, "ωB97M-V_chemical_potential_less_that_with_no_outer_waters_kJ_per_mol": -102.1}, {"hydrogen_bonds_given_to_the_outer_waters": 12, "hydrogen_bonds_taken_from_them": 1, "ωB97M-V_charge_on_them_e": 1.04, "B3LYP-D4_bonds_to_the_centre_Å": {"H₂O": [1.903, 1.906, 1.907, 1.907, 1.916, 1.925]}, "ωB97M-V_chemical_potential_less_that_with_no_outer_waters_kJ_per_mol": -100.4}]}, {"species": "C₆H₄O₂²⁻", "spin": "singlet", "ωB97M-V_most_negative_donor's_charge_e": -0.92, "ωB97M-V_levels_eV": {"highest filled": -6.271, "lowest empty": 1.374}, "ωB97M-V_dipole_D": 12.17, "ωB97M-V_SMD_solvation_energy_kJ_per_mol": -926.7, "CCSD_T1_diagnostic": 0.017, "B3LYP-D4_zero_point_energy_kJ_per_mol": 218.0, "symmetry_number": 2, "searched": {"relaxations by the learned potential": 132, "constitutions ranked by DFT": 1, "forms that DFT began to relax": 3}, "its_clusters_with_outer_waters": [{"hydrogen_bonds_given_to_the_outer_waters": 0, "hydrogen_bonds_taken_from_them": 6, "ωB97M-V_charge_on_them_e": -0.68, "ωB97M-V_chemical_potential_less_that_with_no_outer_waters_kJ_per_mol": -67.7}, {"hydrogen_bonds_given_to_the_outer_waters": 0, "hydrogen_bonds_taken_from_them": 6, "ωB97M-V_charge_on_them_e": -0.68, "ωB97M-V_chemical_potential_less_that_with_no_outer_waters_kJ_per_mol": -67.4}, {"hydrogen_bonds_given_to_the_outer_waters": 0, "hydrogen_bonds_taken_from_them": 6, "ωB97M-V_charge_on_them_e": -0.65, "ωB97M-V_chemical_potential_less_that_with_no_outer_waters_kJ_per_mol": -65.4}]}, {"species": "[Al(C₆H₄O₂)(H₂O)₄]⁺", "spin": "singlet", "coordination_number": 6, "shape": "octahedral", "opposite_each_other": ["H₂O and H₂O", "H₂O and phenolic O of C₆H₄O₂", "H₂O and phenolic O of C₆H₄O₂"], "bonds_to_the_centre": [{"donor": "phenolic O of C₆H₄O₂", "B3LYP-D4_lengths_Å": [1.826, 1.832], "ωB97M-V_bond_orders": [0.49, 0.48]}, {"donor": "H₂O", "B3LYP-D4_lengths_Å": [1.932, 1.951, 1.971, 1.983], "ωB97M-V_bond_orders": [0.35, 0.34, 0.33, 0.33]}], "ωB97M-V_charges_e": {"Al": 1.5, "C₆H₄O₂": -1.34, "H₂O, on average": 0.21}, "most_positive_proton": {"on": "O", "ωB97M-V_charge_e": 0.454, "B3LYP-D4_bond_length_Å": 0.972}, "ωB97M-V_levels_eV": {"highest filled": -7.624, "lowest empty": 0.406}, "ωB97M-V_dipole_D": 20.86, "ωB97M-V_SMD_solvation_energy_kJ_per_mol": -430.2, "CCSD_T1_diagnostic": 0.0108, "B3LYP-D4_zero_point_energy_kJ_per_mol": 497.1, "symmetry_number": 2, "searched": {"relaxations by the learned potential": 528, "constitutions ranked by DFT": 48, "forms that DFT began to relax": 10}, "other_forms": [{"form": "[Al(C₆H₅O₂)(OH)(H₂O)₄]⁺", "spin": "singlet", "shape": "octahedral", "donors": {"phenolic O of C₆H₅O₂": 1, "H₂O": 4, "OH": 1}, "the_ligands'_movable_protons_are_on": {"phenolic O": 1}, "free_energy_above_it_with_no_outer_waters_kJ_per_mol": {"ωB97M-V": 32.5, "PBE0-D3(BJ)": 33.9, "r²SCAN-D4": 32.7, "LC-ωPBE-D3(BJ)": 36.2}}], "B3LYP-D4_harmonic_wavenumbers_cm⁻¹": "49 66 103 119 155 164 181 203 211 216 219 226 261 265 302 317 346 364 369 383 390 432 449 466 486 498 562 576 585 668 678 689 706 718 724 756 765 819 872 875 944 986 1036 1105 1144 1220 1276 1288 1376 1481 1514 1579 1586 1590 1594 1626 1636 3166 3173 3181 3190 3733 3736 3737 3741 3804 3808 3809 3810", "B3LYP-D4_atoms_Å": "Al 0.000 0.000 0.000; O -0.518 1.065 -1.398; C 0.564 1.481 -2.089; C 0.523 2.301 -3.218; C 1.722 2.667 -3.856; C 2.950 2.215 -3.366; C 3.001 1.389 -2.228; C 1.816 1.023 -1.589; O 1.743 0.239 -0.490; H -0.443 2.649 -3.594; H 1.688 3.308 -4.741; H 3.879 2.501 -3.866; H 3.956 1.031 -1.835; O -0.142 -1.705 -1.002; O 0.059 1.480 1.300; O 0.434 -1.164 1.504; O -1.853 -0.213 0.503; H 0.523 -1.839 -1.699; H -1.002 -1.936 -1.392; H 0.934 1.827 1.542; H -0.474 1.456 2.113; H 0.959 -0.812 2.242; H 0.770 -2.056 1.313; H -2.158 -1.009 0.969; H -2.536 0.026 -0.146", "its_clusters_with_outer_waters": [{"hydrogen_bonds_given_to_the_outer_waters": 8, "hydrogen_bonds_taken_from_them": 4, "ωB97M-V_charge_on_them_e": 0.41, "B3LYP-D4_bonds_to_the_centre_Å": {"phenolic O of C₆H₄O₂": [1.879, 1.884], "H₂O": [1.917, 1.928, 1.935, 1.948]}, "ωB97M-V_chemical_potential_less_that_with_no_outer_waters_kJ_per_mol": -64.2}], "the_first_cluster's_B3LYP-D4_atoms_Å": "Al 0.000 0.000 0.000; O -0.656 1.083 -1.395; C 0.357 1.636 -2.100; C 0.189 2.420 -3.242; C 1.318 2.947 -3.891; C 2.601 2.689 -3.402; C 2.777 1.897 -2.254; C 1.659 1.372 -1.605; O 1.714 0.583 -0.503; H -0.819 2.613 -3.617; H 1.186 3.562 -4.786; H 3.476 3.101 -3.911; H 3.775 1.683 -1.864; O 0.186 -1.555 -1.137; O -0.170 1.458 1.281; O 0.647 -1.084 1.442; O -1.808 -0.538 0.397; H 0.819 -1.537 -1.905; H -0.611 -2.085 -1.416; H 0.373 1.403 2.100; H -1.079 1.800 1.528; H 1.048 -0.599 2.204; H 1.258 -1.854 1.226; H -1.942 -1.475 0.724; H -2.416 -0.440 -0.373; O -2.555 2.495 1.759; H -2.703 2.707 0.800; H -3.226 1.831 1.979; O 5.680 0.054 0.214; H 6.180 -0.395 0.913; H 4.997 0.588 0.687; O 3.529 1.422 1.307; H 3.622 2.383 1.216; H 2.854 1.157 0.622; O 2.310 -3.037 0.835; H 2.887 -2.519 0.214; H 2.882 -3.277 1.580; O -2.224 -3.073 1.022; H -1.479 -3.530 1.442; H -3.024 -3.287 1.567; O -2.030 -2.918 -1.787; H -2.249 -3.114 -0.850; H -2.531 -2.103 -1.994; O 3.560 -1.369 -0.887; H 2.903 -0.650 -0.700; H 4.417 -0.993 -0.582; O -2.893 -0.262 -2.118; H -3.652 0.295 -2.348; H -2.101 0.328 -2.136; O -4.500 -3.576 2.424; H -4.483 -3.251 3.338; H -4.710 -4.521 2.506; O 1.663 0.730 3.154; H 2.474 1.029 2.673; H 1.836 0.811 4.103; O 1.991 -1.576 -3.138; H 2.755 -1.542 -2.518; H 1.986 -0.704 -3.562; O -2.620 2.914 -0.916; H -2.271 3.783 -1.164; H -1.888 2.274 -1.112"}], "run_times": ["a search by a learned potential (OrbMol-v2, with a cheap continuum), with single points by B3LYP-D4 in C-PCM water in PySCF, 4 runs (3 to 28 atoms): 18 to 699 s each on 8 vCPUs (AMD EPYC).", "relaxation of the likeliest forms by B3LYP-D4 in C-PCM water, in PySCF, 3 runs (19 to 28 atoms): 181 to 965 s each on 8 vCPUs (AMD EPYC).", "a search by a learned potential (OrbMol-v2, with a cheap continuum), with single points and forces by B3LYP-D4 in C-PCM water in PySCF, 3 runs (22 to 28 atoms): 209 to 827 s each on 8 vCPUs (AMD EPYC, Intel Xeon).", "relaxation of the likeliest forms by B3LYP-D4 in C-PCM water, in PySCF, 2 runs (3 to 12 atoms): 17 to 85 s each on 4 vCPUs (AMD EPYC).", "vibrations by B3LYP-D4 in C-PCM water, in PySCF, 2 runs (3 to 12 atoms): 5 to 221 s each on 4 vCPUs (AMD EPYC).", "def2-TZVPD single points in PySCF, in four functionals in SMD water, and in ωB97M-V also in C-PCM and a vacuum, 6 runs (3 to 25 atoms): 11 to 1,382 s each on 4 vCPUs (AMD EPYC).", "vibrations by B3LYP-D4 in C-PCM water, in PySCF, 3 runs (19 to 28 atoms): 289 to 1,075 s each on 16 vCPUs (AMD EPYC, Intel Xeon).", "a search of outer waters by a learned potential (OrbMol-v2, with a cheap continuum), 7 runs (48 to 61 atoms): 811 to 1,546 s each on 32 vCPUs (AMD EPYC).", "relaxation with outer waters by B3LYP-D4 in C-PCM water, in PySCF, 7 runs (48 to 61 atoms): 545 to 1,426 s each on 16 vCPUs (AMD EPYC).", "vibrations with outer waters by B3LYP-D4 in C-PCM water, in PySCF, 15 runs (48 to 61 atoms): 985 to 2,504 s each on 32 vCPUs (AMD EPYC, Intel Xeon).", "def2-TZVPD single points in PySCF, in three functionals in SMD water, 6 runs (48 to 55 atoms): 778 to 2,255 s each on 16 vCPUs (AMD EPYC, Intel Xeon).", "def2-TZVPD single points in PySCF, in four functionals in SMD water, and in ωB97M-V also in C-PCM and a vacuum, 3 runs (28 atoms): 626 to 663 s each on 8 vCPUs (AMD EPYC).", "def2-TZVPD single points in PySCF, in three functionals in SMD water (61 atoms): 928 s on 32 vCPUs (AMD EPYC)."]}